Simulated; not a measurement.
{"formula": "AuIn2Te", "space_group": "Pmn2_1", "property": "optical response and colour of a metal", "method": {"name": "r²SCAN+rVV10", "program": "dft", "known_error": "In our tests on 21 metals, its reflectance near 633 nm missed the measured one by 4 percentage points in the median, but by 19 to 28 in copper, TiN and AuAl₂, and in an earlier test by 38 in VN."}, "notes": ["The spectrum is that of independent particles, without local fields or spin–orbit coupling. The free electrons' damping isn't calculated, but taken as 0.1 eV. The transitions between bands are smeared by 0.1 eV, and their lifetimes, which would smooth peaks and dips, are left out.", "A reflectance is a flat surface's at normal incidence, and the colour is that of its mirror reflection in daylight. They and ε are means over polarisations. The film is free-standing and has that mean ε, and the sunlight is AM1.5G. The sphere is far smaller than the wavelength, and a value for a range is a mean over photon energy. The dip is the lowest clear local minimum from 390 to 750 nm, and its place is only rough.", "r²SCAN+rVV10 puts the filled d bands of Au too high, so any transitions from them begin too low, in a true metal by some tenths of an eV.", "The lowest plasmon is taken as the first energy at which ε₁ rises through zero with an ε₂ under 2, or under 5 if that zero is sharp. The strongest peak of energy loss can lie far higher. Over 8 eV ε₁ often grazes zero, so the plasmon can be many eV wide, and another zero could have counted. Its energy hasn't been tested against measurement."], "values": {"unscreened_plasma_energy_of_free_electrons_eV": 3.48, "least_unscreened_plasma_energy_over_polarisations_eV": 2.7, "polarisation_of_plasmon_and_onset": "along a", "lowest_plasmon_eV": 12.19, "interband_onset_eV": null, "reflectance_percent": {"450 nm": 57, "550 nm": 60, "633 nm": 57, "650 nm": 57}, "permittivity_at_633_nm": {"ε1": -0.25, "ε2": 23}, "dip_in_reflectance": {"wavelength_nm": 610, "reflectance_percent": 57}, "interband_ε2": {"0.5 eV": 33, "0.75 eV": 38, "1 eV": 42, "1.25 eV": 32, "1.5 eV": 30, "2 eV": 23, "3 eV": 13, "5 eV": 5.3}, "plasmonic_quality_−ε1/ε2_at_633_nm": 0.01, "colour_CIELAB": {"L*": 81, "a*": -3, "b*": 1, "C*": 3}, "sunlight_absorbed_by_an_opaque_piece_percent": 41, "daylight_through_a_10_nm_film_percent": 19, "width_of_hyperbolic_range_eV": 0.0, "absorption_of_a_small_sphere_in_water_um2_per_um3": {"400 to 700 nm": 14, "700 to 1350 nm": 4.5}, "mean_interband_ε2_from_800_to_2500_nm": 36}, "structure": {"cell": {"a": 4.358, "b": 9.898, "c": 5.039}, "sites": [["Au", "2a", 0, 0.154, 0], ["In", "2a", 0, 0.0236, 0.496], ["In", "2a", 0, 0.3583, 0.6365], ["Te", "2a", 0, 0.6518, 0.7399]], "relaxed_in": "r²SCAN+rVV10", "starting_structure": "a calculated one from the Alexandria database"}, "ground_state": {"method": "r²SCAN+rVV10", "program": "dft", "energy_above_hull_meV_per_atom": 107, "magnetic_order": "none"}, "notes_on_the_results": {"notes": ["The free electrons' plasma energy is 3.48 eV (4.2 along a, 2.7 along b and 3.4 along c). The plasmon is given for light polarised along a, where the crystal conducts best. That polarisation's ε₁ first rises through zero at 0.76 eV, but with an ε₂ of 21 that is too damped to count as a plasmon. The lowest zero that is sharp, or has little loss, is the plasmon at 12.19 eV.", "Up to 8 eV, the mean ε₂ of the transitions between bands has a local peak of 44 at 0.9 eV. For light polarised along a, the ε₂ of the transitions between bands is already over 1 at 0.3 eV, the lowest energy that is looked at, so no onset is given. A clear window, in which it stays under 1 just above the plasmon, is looked for only where the plasmon lies under 5 eV.", "At 633 nm, by axis, ε is 7.3 + 21i along a, −5.4 + 24i along b and −2.6 + 25i along c. Depending on the polarisation, it reflects 51% along a, 61% along b and 59% along c, a contrast of 11 points by the unrounded values.", "The absorption of a small sphere of it in water has no strong, clear peak between 0.5 and 5 eV, but rises to 100 μm² per μm³ by 5 eV. The sphere's plasmon needs ε₁ near −3.5 and a small ε₂.", "From 1.20 eV to 2.71 eV, ε₁ is negative for one polarisation and positive for another, and that is the widest of several such stretches. But to count as hyperbolic it has to be larger in size than ε₂ in both, and no such range is 0.05 eV wide. Within that stretch it comes nearest at 2.19 eV, where ε is 5.1 + 23i along a, −5.2 + 24i along b and −6.1 + 26i along c."]}, "run_times": {"this_property": ["r²SCAN+rVV10 single point with independent-particle optics (8 atoms, 252 k-points, 126-point k-mesh for the optics, 122 bands, k·p interpolation between the k-points): 2.5 min on 4 vCPUs (Intel Xeon)."]}}